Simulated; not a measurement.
{"material": "Cu₃Au(111) on SrMoO₄(001) (scheelite structure)", "family": "metal films on oxides and halides", "design": {"metal": "Cu3Au(111)", "substrate": "SrMoO4(001)"}, "interface": "Cu₃Au(111) on SrMoO₄(001) (scheelite structure)", "metal_structure": "L1₂", "model": "A clean film on a clean face, at 0 K. It is strained to a common cell with at least six of its atoms to a layer, and never to a smaller one or a multiple of that, even where the two lattices match, so it usually meets the face at many different sites. The work of adhesion is the work to part them, or twice the metal's surface energy if that is less. The contact angle follows from it by the Young–Dupré equation.", "method": "r²SCAN+rVV10 with PAW at 450 eV, in the DFT code. The learned potential PET-MAD searched for the face's reconstruction and the film's placing, and DFT relaxed the lowest that it found, with the ceramic's lower half held and the film's outer layers rigid. There is no dipole correction. Each material's crystal and surface energy, and an insulator's band edges, were calculated once beforehand, and aren't among this design's timed runs.", "check_against_measurements": {"summary": "The work of adhesion was compared with published wetting, mostly read at second hand (Harding 1970, Ogino 1973, Li 1992, Gladkikh 2015, and others). Nearly all is of liquid drops, whose works were divided by 0.78, the median ratio of the liquids' measured tensions to the calculated surface energies. On 46 pairs, changes were 0.73 J/m² off, against 0.84 for predicting none, but changes of substrate alone were no better than predicting none, and Fe, Co and Ni on silica came out about 1 J/m² too low. So the least change is supported only for a change of metal. A single contact angle, fitted to all pairs, does better, at 0.60. Pairs that reacted in the laboratory were left out, though some are allowed here, such as Ti on MgO. The angle was not scored, and the height and the barrier are unchecked. Three pairs that were found later, on Y₂O₃ and BaTiO₃, were missed by 0.4 to 0.6 J/m², and leave those figures nearly as they are. Only 16 of the listed crystals were compared, so the rest are unchecked, as are films of Sb, Bi and compounds.", "properties": {"work of adhesion": {"bar": "missed, with an error in a change of 0.73 J/m² where at most 0.45 was allowed, and 73% of signs right where 80% were needed", "least_change_taken_as_resolved": "0.8 J/m²"}}, "failed": {"a work of adhesion's change between two substrates": "an error in a change of 0.68 J/m², against a bar of 0.45 and 0.60 for predicting no change"}}, "warnings": ["There is no Hubbard U, and no spin unless the metal is a magnet, so electrons that pass to the oxide's cations are poorly described.", "The film is perfectly ordered, and none of its elements is let gather at a face. Its contact angle is only formal."], "work_of_adhesion_J_per_m2": 0.56, "work_to_part_J_per_m2": 0.56, "work_to_part_before_sides_relax_J_per_m2": 0.67, "work_to_part_by_PET_MAD_J_per_m2": 0.33, "given_back_as_sides_relax_J_per_m2": {"film": 0.05, "ceramic": 0.06}, "contact_angle_degrees": 131, "metal_surface_energy_J_per_m2": 1.63, "ceramic_surface_energy_mean_of_both_faces_J_per_m2": 0.67, "first_layer_above_highest_ceramic_atom_angstrom": 2.17, "first_layer_to_nearest_ceramic_atom": {"Au–O": {"least_angstrom": 2.52, "mean_angstrom": 2.96, "film_atoms": 6, "film_atoms_near_the_least": 2, "near_means_within_angstrom": 0.35}, "Au–Sr": {"least_angstrom": 3.27, "mean_angstrom": 3.9, "film_atoms": 6, "film_atoms_near_the_least": 2, "near_means_within_angstrom": 0.35}, "Au–Mo": {"least_angstrom": 3.53, "mean_angstrom": 4.07, "film_atoms": 6, "film_atoms_near_the_least": 2, "near_means_within_angstrom": 0.35}, "Cu–O": {"least_angstrom": 2.15, "mean_angstrom": 2.77, "film_atoms": 18, "film_atoms_near_the_least": 8, "near_means_within_angstrom": 0.35}, "Cu–Sr": {"least_angstrom": 3.25, "mean_angstrom": 3.82, "film_atoms": 18, "film_atoms_near_the_least": 5, "near_means_within_angstrom": 0.35}, "Cu–Mo": {"least_angstrom": 3.3, "mean_angstrom": 3.97, "film_atoms": 18, "film_atoms_near_the_least": 5, "near_means_within_angstrom": 0.35}}, "in_the_top_angstrom_of_a_cell_of_the_bare_face": "2 O, 1 Sr and 1 Mo", "area_angstrom2": 145.0, "film_principal_strains": [0.0247, -0.014], "angle_as_laid_between_film_shortest_in_plane_bond_and_face_shortest_repeat_degrees": 0.0, "k_mesh": [5, 1, 1], "electron_barrier_with_HSE06_edges_eV": 1.09, "ceramic_HSE06_gap_on_its_mesh_eV": 5.23, "barrier_range_over_the_middle_atoms_eV": 0.33, "barrier_definition": "The bulk's HSE06 conduction edge, lined up on the electrostatic potential at the slab's middle atoms, less the slab's r²SCAN+rVV10 Fermi level. The range is the span of those atoms' line-ups. That span is between single sites of a thin, relaxed slab, and isn't the mean's error. In 173 test designs the innermost atoms alone moved the mean by at most about 0.25 eV.", "bulk_HSE06_and_r2SCAN_edges_seconds_on_16_CPUs": 236, "crystals": ["SrMoO₄ is indexed in I41/a, with a = 5.385 Å, c = 11.894 Å, as DFT relaxed it. It started from the Crystallography Open Database's entry 4001303, which PET-MAD relaxed first.", "Cu₃Au is indexed in Pm-3m, with a = 3.716 Å, as DFT relaxed it. It started from the Crystallography Open Database's entry 9013496, which PET-MAD relaxed first."], "structure_relaxed_by_PET_MAD": {"cell_angstrom": [[5.385, 0.0, 0.0], [0.0, 26.923, 0.0], [0.0, 0.0, 30.528]], "elements": ["O", "O", "O", "O", "O", "O", "O", "O", "O", "O", "Sr", "Sr", "Sr", "Sr", "Sr", "Mo", "Mo", "Mo", "Mo", "Mo", "O", "O", "O", "O", "O", "O", "O", "O", "O", "O", "O", "O", "O", "O", "O", "O", "O", "O", "O", "O", "Sr", "Sr", "Sr", "Sr", "Sr", "Mo", "Mo", "Mo", "Mo", "Mo", "O", "O", "O", "O", "O", "O", "O", "O", "O", "O", "O", "O", "O", "O", "O", "O", "O", "O", "O", "O", "Sr", "Sr", "Sr", "Sr", "Sr", "Mo", "Mo", "Mo", "Mo", "Mo", "O", "O", "O", "O", "O", "O", "O", "O", "O", "O", "O", "O", "O", "O", "O", "O", "O", "O", "O", "O", "Sr", "Sr", "Sr", "Sr", "Sr", "Mo", "Mo", "Mo", "Mo", "Mo", "O", "O", "O", "O", "O", "O", "O", "O", "O", "O", "Cu", "Cu", "Cu", "Cu", "Cu", "Cu", "Cu", "Cu", "Cu", "Cu", "Cu", "Cu", "Cu", "Cu", "Cu", "Cu", "Cu", "Cu", "Au", "Au", "Au", "Au", "Au", "Au", "Cu", "Cu", "Cu", "Cu", "Cu", "Cu", "Cu", "Cu", "Cu", "Cu", "Cu", "Cu", "Cu", "Cu", "Cu", "Cu", "Cu", "Cu", "Au", "Au", "Au", "Au", "Au", "Au", "Cu", "Cu", "Cu", "Cu", "Cu", "Cu", "Cu", "Cu", "Cu", "Cu", "Cu", "Cu", "Cu", "Cu", "Cu", "Cu", "Cu", "Cu", "Au", "Au", "Au", "Au", "Au", "Au", "Cu", "Cu", "Cu", "Cu", "Cu", "Cu", "Cu", "Cu", "Cu", "Cu", "Cu", "Cu", "Cu", "Cu", "Cu", "Cu", "Cu", "Cu", "Au", "Au", "Au", "Au", "Au", "Au"], "positions_angstrom": [[0.824, 3.875, 5.501], [0.824, 9.26, 5.501], [0.824, 14.645, 5.501], [0.824, 20.029, 5.501], [0.824, 25.414, 5.501], [4.562, 1.513, 5.5], [4.562, 6.898, 5.5], [4.562, 12.282, 5.5], [4.562, 17.667, 5.5], [4.562, 23.052, 5.5], [2.694, 5.385, 6.461], [2.694, 10.77, 6.461], [2.694, 16.154, 6.461], [2.694, 21.539, 6.461], [2.694, 0.0, 6.461], [0.002, 2.693, 6.497], [0.002, 8.078, 6.497], [0.002, 13.463, 6.497], [0.002, 18.847, 6.497], [0.002, 24.232, 6.497], [4.092, 3.539, 7.417], [4.092, 8.924, 7.417], [4.092, 14.309, 7.417], [4.092, 19.693, 7.417], [4.092, 25.078, 7.417], [1.297, 1.846, 7.415], [1.297, 7.231, 7.415], [1.297, 12.615, 7.415], [1.297, 18.0, 7.415], [1.297, 23.385, 7.415], [4.119, 0.786, 8.418], [4.119, 6.171, 8.418], [4.119, 11.555, 8.418], [4.119, 16.94, 8.418], [4.119, 22.324, 8.418], [1.269, 4.599, 8.419], [1.269, 9.984, 8.419], [1.269, 15.368, 8.419], [1.269, 20.753, 8.419], [1.269, 26.138, 8.419], [2.693, 2.692, 9.389], [2.693, 8.077, 9.389], [2.693, 13.461, 9.389], [2.693, 18.846, 9.389], [2.693, 24.231, 9.389], [0.001, 26.923, 9.388], [0.001, 5.384, 9.388], [0.001, 10.769, 9.388], [0.001, 16.154, 9.388], [0.001, 21.538, 9.388], [4.629, 4.112, 10.367], [4.629, 9.497, 10.367], [4.629, 14.882, 10.367], [4.629, 20.266, 10.367], [4.629, 25.651, 10.367], [0.756, 1.272, 10.367], [0.756, 6.657, 10.367], [0.756, 12.041, 10.367], [0.756, 17.426, 10.367], [0.756, 22.811, 10.367], [3.445, 1.258, 11.474], [3.486, 6.645, 11.444], [3.437, 12.054, 11.52], [3.439, 17.379, 11.448], [3.434, 22.801, 11.448], [1.957, 4.148, 11.468], [1.972, 9.505, 11.525], [1.911, 14.904, 11.454], [1.896, 20.28, 11.402], [1.942, 25.627, 11.475], [0.038, 2.683, 12.346], [0.042, 8.091, 12.357], [-0.009, 13.458, 12.363], [-0.039, 18.834, 12.31], [-0.033, 24.226, 12.36], [2.693, 26.905, 12.44], [2.743, 5.393, 12.441], [2.709, 10.779, 12.502], [2.672, 16.146, 12.448], [2.646, 21.534, 12.393], [1.413, 0.738, 13.419], [1.511, 6.233, 13.431], [1.44, 11.558, 13.487], [1.426, 16.988, 13.423], [1.393, 22.323, 13.396], [4.016, 4.587, 13.41], [3.992, 10.022, 13.487], [3.924, 15.315, 13.425], [3.89, 20.708, 13.365], [3.929, 26.112, 13.456], [1.501, 3.564, 14.365], [1.456, 8.862, 14.582], [1.385, 14.358, 14.306], [1.286, 19.639, 14.32], [1.282, 24.925, 14.505], [4.076, 1.872, 14.382], [4.08, 7.253, 14.326], [3.989, 12.73, 14.613], [3.928, 17.978, 14.337], [3.921, 23.384, 14.432], [-0.021, -0.056, 15.409], [0.091, 5.397, 15.338], [0.043, 10.804, 15.47], [-0.037, 16.198, 15.345], [-0.083, 21.476, 15.315], [2.786, 2.719, 15.268], [2.83, 8.013, 15.338], [2.638, 13.638, 15.341], [2.607, 18.821, 15.193], [2.575, 24.065, 15.374], [1.955, 1.482, 16.2], [2.208, 6.712, 16.377], [1.715, 12.565, 16.421], [1.83, 17.7, 16.349], [1.852, 22.751, 16.351], [3.618, 3.878, 16.357], [3.718, 9.135, 16.4], [3.283, 14.949, 16.36], [3.391, 20.06, 16.154], [3.298, 25.248, 16.479], [4.097, 4.235, 18.42], [1.44, 26.74, 18.71], [4.21, 13.2, 18.68], [1.351, 8.784, 18.675], [4.247, 22.278, 18.681], [1.575, 17.736, 18.418], [2.73, 6.475, 18.452], [0.165, 28.906, 18.677], [2.957, 15.392, 18.442], [0.142, 10.919, 18.748], [2.963, 24.547, 18.536], [0.265, 19.948, 18.678], [1.485, 4.261, 18.661], [4.344, 26.755, 18.712], [1.504, 13.163, 18.493], [4.213, 8.769, 18.45], [1.632, 22.276, 18.445], [4.405, 17.762, 18.678], [0.05, 6.474, 18.543], [2.861, 28.889, 18.665], [0.251, 15.45, 18.566], [2.851, 10.959, 18.624], [0.234, 24.481, 18.539], [2.962, 19.999, 18.631], [1.488, 5.814, 20.72], [4.201, 28.243, 20.788], [1.607, 14.731, 20.669], [4.193, 10.265, 20.778], [1.601, 23.725, 20.666], [4.241, 19.256, 20.77], [0.132, 8.022, 20.731], [2.836, 3.564, 20.729], [0.232, 16.993, 20.738], [2.887, 12.518, 20.745], [0.2, 25.936, 20.79], [2.902, 21.504, 20.739], [4.124, 5.763, 20.66], [1.516, 28.249, 20.792], [4.243, 14.773, 20.729], [1.539, 10.268, 20.784], [4.246, 23.752, 20.73], [1.566, 19.224, 20.719], [2.863, 8.017, 20.673], [0.125, 3.58, 20.737], [2.89, 16.985, 20.657], [0.212, 12.539, 20.769], [2.885, 25.984, 20.752], [0.243, 21.517, 20.738], [4.226, 7.324, 22.883], [1.534, 29.76, 22.883], [4.226, 16.298, 22.883], [1.534, 11.811, 22.883], [4.226, 25.273, 22.883], [1.534, 20.786, 22.883], [0.187, 5.08, 22.883], [2.88, 27.516, 22.883], [0.187, 14.055, 22.883], [2.88, 9.568, 22.883], [0.187, 23.029, 22.883], [2.88, 18.542, 22.883], [1.534, 7.324, 22.883], [4.226, 29.76, 22.883], [1.534, 16.298, 22.883], [4.226, 11.811, 22.883], [1.534, 25.273, 22.883], [4.226, 20.786, 22.883], [2.88, 5.08, 22.883], [0.187, 27.516, 22.883], [2.88, 14.055, 22.883], [0.187, 9.568, 22.883], [2.88, 23.029, 22.883], [0.187, 18.542, 22.883], [4.226, 4.332, 25.028], [1.534, 26.769, 25.028], [4.226, 13.307, 25.028], [1.534, 8.82, 25.028], [4.226, 22.281, 25.028], [1.534, 17.794, 25.028], [2.88, 6.576, 25.028], [0.187, 29.012, 25.028], [2.88, 15.55, 25.028], [0.187, 11.063, 25.028], [2.88, 24.525, 25.028], [0.187, 20.038, 25.028], [1.534, 4.332, 25.028], [4.226, 26.769, 25.028], [1.534, 13.307, 25.028], [4.226, 8.82, 25.028], [1.534, 22.281, 25.028], [4.226, 17.794, 25.028], [0.187, 6.576, 25.028], [2.88, 29.012, 25.028], [0.187, 15.55, 25.028], [2.88, 11.063, 25.028], [0.187, 24.525, 25.028], [2.88, 20.038, 25.028]]}, "structure_relaxed_by_DFT": {"cell_angstrom": [[5.385, 0.0, 0.0], [0.0, 26.923, 0.0], [0.0, 0.0, 30.528]], "elements": ["O", "O", "O", "O", "O", "O", "O", "O", "O", "O", "Sr", "Sr", "Sr", "Sr", "Sr", "Mo", "Mo", "Mo", "Mo", "Mo", "O", "O", "O", "O", "O", "O", "O", "O", "O", "O", "O", "O", "O", "O", "O", "O", "O", "O", "O", "O", "Sr", "Sr", "Sr", "Sr", "Sr", "Mo", "Mo", "Mo", "Mo", "Mo", "O", "O", "O", "O", "O", "O", "O", "O", "O", "O", "O", "O", "O", "O", "O", "O", "O", "O", "O", "O", "Sr", "Sr", "Sr", "Sr", "Sr", "Mo", "Mo", "Mo", "Mo", "Mo", "O", "O", "O", "O", "O", "O", "O", "O", "O", "O", "O", "O", "O", "O", "O", "O", "O", "O", "O", "O", "Sr", "Sr", "Sr", "Sr", "Sr", "Mo", "Mo", "Mo", "Mo", "Mo", "O", "O", "O", "O", "O", "O", "O", "O", "O", "O", "Cu", "Cu", "Cu", "Cu", "Cu", "Cu", "Cu", "Cu", "Cu", "Cu", "Cu", "Cu", "Cu", "Cu", "Cu", "Cu", "Cu", "Cu", "Au", "Au", "Au", "Au", "Au", "Au", "Cu", "Cu", "Cu", "Cu", "Cu", "Cu", "Cu", "Cu", "Cu", "Cu", "Cu", "Cu", "Cu", "Cu", "Cu", "Cu", "Cu", "Cu", "Au", "Au", "Au", "Au", "Au", "Au", "Cu", "Cu", "Cu", "Cu", "Cu", "Cu", "Cu", "Cu", "Cu", "Cu", "Cu", "Cu", "Cu", "Cu", "Cu", "Cu", "Cu", "Cu", "Au", "Au", "Au", "Au", "Au", "Au", "Cu", "Cu", "Cu", "Cu", "Cu", "Cu", "Cu", "Cu", "Cu", "Cu", "Cu", "Cu", "Cu", "Cu", "Cu", "Cu", "Cu", "Cu", "Au", "Au", "Au", "Au", "Au", "Au"], "positions_angstrom": [[0.824, 3.875, 5.501], [0.824, 9.26, 5.501], [0.824, 14.645, 5.501], [0.824, 20.029, 5.501], [0.824, 25.414, 5.501], [4.562, 1.513, 5.5], [4.562, 6.898, 5.5], [4.562, 12.282, 5.5], [4.562, 17.667, 5.5], [4.562, 23.052, 5.5], [2.694, 5.385, 6.461], [2.694, 10.77, 6.461], [2.694, 16.154, 6.461], [2.694, 21.539, 6.461], [2.694, 0.0, 6.461], [0.002, 2.693, 6.497], [0.002, 8.078, 6.497], [0.002, 13.463, 6.497], [0.002, 18.847, 6.497], [0.002, 24.232, 6.497], [4.092, 3.539, 7.417], [4.092, 8.924, 7.417], [4.092, 14.309, 7.417], [4.092, 19.693, 7.417], [4.092, 25.078, 7.417], [1.297, 1.846, 7.415], [1.297, 7.231, 7.415], [1.297, 12.615, 7.415], [1.297, 18.0, 7.415], [1.297, 23.385, 7.415], [4.119, 0.786, 8.418], [4.119, 6.171, 8.418], [4.119, 11.555, 8.418], [4.119, 16.94, 8.418], [4.119, 22.324, 8.418], [1.269, 4.599, 8.419], [1.269, 9.984, 8.419], [1.269, 15.368, 8.419], [1.269, 20.753, 8.419], [1.269, 26.138, 8.419], [2.693, 2.692, 9.389], [2.693, 8.077, 9.389], [2.693, 13.461, 9.389], [2.693, 18.846, 9.389], [2.693, 24.231, 9.389], [0.001, 26.923, 9.388], [0.001, 5.384, 9.388], [0.001, 10.769, 9.388], [0.001, 16.154, 9.388], [0.001, 21.538, 9.388], [4.629, 4.112, 10.367], [4.629, 9.497, 10.367], [4.629, 14.882, 10.367], [4.629, 20.266, 10.367], [4.629, 25.651, 10.367], [0.756, 1.272, 10.367], [0.756, 6.657, 10.367], [0.756, 12.041, 10.367], [0.756, 17.426, 10.367], [0.756, 22.811, 10.367], [3.447, 1.248, 11.419], [3.48, 6.63, 11.404], [3.439, 12.042, 11.457], [3.438, 17.373, 11.407], [3.438, 22.787, 11.404], [1.95, 4.159, 11.413], [1.963, 9.514, 11.463], [1.911, 14.921, 11.411], [1.902, 20.288, 11.371], [1.934, 25.646, 11.426], [0.027, 2.69, 12.358], [0.045, 8.096, 12.377], [-0.016, 13.455, 12.381], [-0.036, 18.832, 12.334], [-0.034, 24.227, 12.376], [2.688, 26.912, 12.41], [2.729, 5.39, 12.418], [2.705, 10.779, 12.457], [2.673, 16.15, 12.43], [2.653, 21.534, 12.378], [1.41, 0.753, 13.376], [1.492, 6.234, 13.388], [1.442, 11.564, 13.434], [1.428, 17.0, 13.392], [1.394, 22.327, 13.358], [4.001, 4.58, 13.374], [3.985, 10.019, 13.431], [3.937, 15.322, 13.381], [3.899, 20.712, 13.341], [3.92, 26.111, 13.412], [1.479, 3.601, 14.255], [1.444, 8.885, 14.486], [1.399, 14.389, 14.218], [1.305, 19.669, 14.278], [1.285, 24.962, 14.428], [4.041, 1.85, 14.312], [4.062, 7.228, 14.255], [3.999, 12.709, 14.518], [3.936, 17.947, 14.266], [3.93, 23.375, 14.347], [-0.032, -0.047, 15.404], [0.072, 5.412, 15.355], [0.039, 10.805, 15.452], [-0.021, 16.184, 15.362], [-0.074, 21.492, 15.332], [2.754, 2.742, 15.178], [2.812, 8.02, 15.261], [2.645, 13.63, 15.255], [2.623, 18.808, 15.137], [2.588, 24.089, 15.291], [1.88, 1.561, 16.134], [2.177, 6.75, 16.312], [1.717, 12.581, 16.333], [1.853, 17.7, 16.292], [1.875, 22.794, 16.276], [3.564, 3.898, 16.255], [3.699, 9.126, 16.32], [3.292, 14.913, 16.29], [3.441, 20.009, 16.112], [3.314, 25.255, 16.399], [4.124, 4.255, 18.454], [1.454, 26.738, 18.658], [4.213, 13.22, 18.639], [1.369, 8.798, 18.646], [4.231, 22.288, 18.653], [1.54, 17.748, 18.422], [2.761, 6.467, 18.463], [0.182, 28.92, 18.625], [2.938, 15.407, 18.46], [0.154, 10.938, 18.701], [2.956, 24.52, 18.543], [0.245, 19.96, 18.644], [1.503, 4.269, 18.634], [4.349, 26.764, 18.663], [1.516, 13.198, 18.492], [4.232, 8.78, 18.449], [1.609, 22.272, 18.477], [4.378, 17.773, 18.648], [0.074, 6.488, 18.516], [2.881, 28.901, 18.625], [0.233, 15.469, 18.54], [2.859, 10.978, 18.579], [0.231, 24.489, 18.513], [2.941, 20.007, 18.584], [1.504, 5.819, 20.684], [4.219, 28.245, 20.736], [1.595, 14.748, 20.644], [4.207, 10.273, 20.722], [1.588, 23.746, 20.649], [4.239, 19.263, 20.72], [0.145, 8.024, 20.693], [2.848, 3.572, 20.683], [0.23, 17.004, 20.697], [2.89, 12.528, 20.691], [0.204, 25.949, 20.738], [2.897, 21.51, 20.695], [4.154, 5.783, 20.648], [1.518, 28.249, 20.736], [4.24, 14.78, 20.693], [1.547, 10.284, 20.732], [4.246, 23.765, 20.695], [1.562, 19.24, 20.676], [2.867, 8.034, 20.634], [0.139, 3.578, 20.694], [2.889, 17.002, 20.63], [0.212, 12.544, 20.719], [2.892, 26.002, 20.699], [0.232, 21.523, 20.699], [4.23, 7.315, 22.816], [1.537, 29.751, 22.816], [4.23, 16.289, 22.816], [1.537, 11.802, 22.816], [4.23, 25.264, 22.816], [1.537, 20.776, 22.816], [0.191, 5.071, 22.816], [2.884, 27.507, 22.816], [0.191, 14.046, 22.816], [2.884, 9.558, 22.816], [0.191, 23.02, 22.816], [2.884, 18.533, 22.816], [1.537, 7.315, 22.816], [4.23, 29.751, 22.816], [1.537, 16.289, 22.816], [4.23, 11.802, 22.816], [1.537, 25.264, 22.816], [4.23, 20.776, 22.816], [2.884, 5.071, 22.816], [0.191, 27.507, 22.816], [2.884, 14.046, 22.816], [0.191, 9.558, 22.816], [2.884, 23.02, 22.816], [0.191, 18.533, 22.816], [4.23, 4.323, 24.961], [1.537, 26.759, 24.961], [4.23, 13.298, 24.961], [1.537, 8.81, 24.961], [4.23, 22.272, 24.961], [1.537, 17.785, 24.961], [2.884, 6.567, 24.961], [0.191, 29.003, 24.961], [2.884, 15.541, 24.961], [0.191, 11.054, 24.961], [2.884, 24.516, 24.961], [0.191, 20.029, 24.961], [1.537, 4.323, 24.961], [4.23, 26.759, 24.961], [1.537, 13.298, 24.961], [4.23, 8.81, 24.961], [1.537, 22.272, 24.961], [4.23, 17.785, 24.961], [0.191, 6.567, 24.961], [2.884, 29.003, 24.961], [0.191, 15.541, 24.961], [2.884, 11.054, 24.961], [0.191, 24.516, 24.961], [2.884, 20.029, 24.961]]}, "run_times": ["search of a film's placings with PET-MAD (216 atoms): 221 s on 16 vCPUs (Intel Xeon).", "r²SCAN+rVV10 relaxation of a slab (216 atoms): 555 s on 60 vCPUs (Intel Xeon).", "r²SCAN+rVV10 relaxation of a slab, 4 runs (96 to 120 atoms): 121 to 281 s each on 16 vCPUs (AMD EPYC, Intel Xeon).", "r²SCAN+rVV10 levels of a slab (216 atoms): 178 s on 60 vCPUs (AMD EPYC)."]}